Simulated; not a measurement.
{"formula": "YNiSi3", "space_group": "Cmmm", "property": "shifts of the vibrations at Γ with pressure", "method": {"name": "harmonic modes at Γ, from force constants by perturbation theory in r²SCAN, in cells with 2% less and more volume, with the shape and atoms relaxed", "program": "The DFT code, with our own scripts for the modes and their slopes", "known_error": "In our only test on a metal, Sb, the slope was nearly twice the measured one, while in 14 insulators without moments, half of 62 measured slopes, all under 10 cm⁻¹ per GPa, were met within 0.4."}, "notes": ["A Grüneisen parameter is −d ln ν/d ln V, and a slope is that times the frequency over the bulk modulus, both at zero pressure and 0 K.", "In our tests, two codes' Grüneisen parameters differed by up to 0.15 for lines above 170 cm⁻¹, and mostly by up to 0.4 for those from 90 to 150, and none under 90 was compared. For a line near 90 cm⁻¹ that pressure softens fast, they were −5.9 and −4.4.", "In our tests on 20 non-magnetic metals in r²SCAN, 1.5 times the k-points along each axis changed the highest line's Grüneisen parameter by 3% or less in 18, and by 10 and 14% in the other two.", "The k-points can move a metal's low modes far: in our tests a denser mesh raised one by half in one metal, and made a large imaginary one real in another."], "caution": "Some of these results are doubtful; see the notes after them.", "structure": {"cell": {"a": 3.925, "b": 20.932, "c": 3.955}, "sites": [["Y", "4i", 0, 0.1687, 0], ["Ni", "4j", 0, 0.3902, 0.5], ["Si", "4i", 0, 0.4438, 0], ["Si", "4j", 0, 0.0562, 0.5], ["Si", "4j", 0, 0.2824, 0.5]], "relaxed_in": "r²SCAN", "starting_structure": "a calculated one from the Materials Project"}, "values": {"highest_mode_slope_cm-1_per_GPa": 4.6, "highest_mode_gruneisen_parameter": 1.21, "least_gruneisen_parameter_of_modes_from_50_cm-1": 0.9, "modes": [{"frequency_cm-1": 66, "symmetry": "B3g", "allowed_in": "Raman", "gruneisen_parameter": 8.6, "slope_cm-1_per_GPa": 4.5, "kinetic_energy_and_motion": "Si 76%, Ni 22%; stretches Si–Si"}, {"frequency_cm-1": 95, "symmetry": "B1u", "allowed_in": "infrared", "gruneisen_parameter": 5.9, "slope_cm-1_per_GPa": 4.4, "kinetic_energy_and_motion": "Si 62%, Ni 35%; stretches Si–Si"}, {"frequency_cm-1": 104, "symmetry": "B3u", "allowed_in": "infrared", "gruneisen_parameter": 4.1, "slope_cm-1_per_GPa": 3.4, "kinetic_energy_and_motion": "Si 59%, Ni 37%; stretches Si–Si"}, {"frequency_cm-1": 106, "symmetry": "B1g", "allowed_in": "Raman", "gruneisen_parameter": 1.9, "slope_cm-1_per_GPa": 1.6, "kinetic_energy_and_motion": "Si 79%, Y 16%; stretches Si–Si"}, {"frequency_cm-1": 108, "symmetry": "B3g", "allowed_in": "Raman", "gruneisen_parameter": 0.9, "slope_cm-1_per_GPa": 0.7, "kinetic_energy_and_motion": "Y 38%, Ni 33%, Si 29%"}, {"frequency_cm-1": 115, "symmetry": "B1g", "allowed_in": "Raman", "gruneisen_parameter": 1.1, "slope_cm-1_per_GPa": 1.0, "kinetic_energy_and_motion": "Ni 60%, Si 20%, Y 20%"}, {"frequency_cm-1": 145, "symmetry": "B1u", "allowed_in": "infrared", "gruneisen_parameter": 1.5, "slope_cm-1_per_GPa": 1.7, "kinetic_energy_and_motion": "Si 59%, Y 31%"}, {"frequency_cm-1": 146, "symmetry": "B3u", "allowed_in": "infrared", "gruneisen_parameter": 1.3, "slope_cm-1_per_GPa": 1.6, "kinetic_energy_and_motion": "Si 62%, Y 30%"}, {"frequency_cm-1": 154, "symmetry": "Ag", "allowed_in": "Raman", "gruneisen_parameter": 1.8, "slope_cm-1_per_GPa": 2.1, "kinetic_energy_and_motion": "Y 99%"}, {"frequency_cm-1": 161, "symmetry": "B3g", "allowed_in": "Raman", "gruneisen_parameter": 1.2, "slope_cm-1_per_GPa": 1.5, "kinetic_energy_and_motion": "Si 51%, Y 32%, Ni 18%"}, {"frequency_cm-1": 174, "symmetry": "B1g", "allowed_in": "Raman", "gruneisen_parameter": 1.48, "slope_cm-1_per_GPa": 2.0, "kinetic_energy_and_motion": "Y 62%, Si 30%"}, {"frequency_cm-1": 182, "symmetry": "B2u", "allowed_in": "infrared", "gruneisen_parameter": 1.8, "slope_cm-1_per_GPa": 2.6, "kinetic_energy_and_motion": "Y 60%, Ni 26%"}, {"frequency_cm-1": 229, "symmetry": "Ag", "allowed_in": "Raman", "gruneisen_parameter": 1.44, "slope_cm-1_per_GPa": 2.6, "kinetic_energy_and_motion": "Ni 90%"}, {"frequency_cm-1": 237, "symmetry": "B3g", "allowed_in": "Raman", "gruneisen_parameter": 1.33, "slope_cm-1_per_GPa": 2.5, "kinetic_energy_and_motion": "Si 72%, Y 28%"}, {"frequency_cm-1": 257, "symmetry": "B3u", "allowed_in": "infrared", "gruneisen_parameter": 1.54, "slope_cm-1_per_GPa": 3.1, "kinetic_energy_and_motion": "Si 72%, Y 28%"}, {"frequency_cm-1": 269, "symmetry": "B1u", "allowed_in": "infrared", "gruneisen_parameter": 1.64, "slope_cm-1_per_GPa": 3.5, "kinetic_energy_and_motion": "Si 73%, Y 27%"}, {"frequency_cm-1": 279, "symmetry": "B2u", "allowed_in": "infrared", "gruneisen_parameter": 0.91, "slope_cm-1_per_GPa": 2.0, "kinetic_energy_and_motion": "Si 100%"}, {"frequency_cm-1": 288, "symmetry": "B2u", "allowed_in": "infrared", "gruneisen_parameter": 1.11, "slope_cm-1_per_GPa": 2.5, "kinetic_energy_and_motion": "Si 91%"}, {"frequency_cm-1": 354, "symmetry": "B2u", "allowed_in": "infrared", "gruneisen_parameter": 1.72, "slope_cm-1_per_GPa": 4.8, "kinetic_energy_and_motion": "Si 59%, Ni 40%; stretches Ni–Si"}, {"frequency_cm-1": 359, "symmetry": "B3g", "allowed_in": "Raman", "gruneisen_parameter": 1.78, "slope_cm-1_per_GPa": 5.1, "kinetic_energy_and_motion": "Si 72%, Ni 27%; stretches Ni–Si and Si–Si"}, {"frequency_cm-1": 362, "symmetry": "B1u", "allowed_in": "infrared", "gruneisen_parameter": 1.89, "slope_cm-1_per_GPa": 5.4, "kinetic_energy_and_motion": "Si 70%, Ni 30%; stretches Ni–Si and Si–Si"}, {"frequency_cm-1": 372, "symmetry": "B1g", "allowed_in": "Raman", "gruneisen_parameter": 1.46, "slope_cm-1_per_GPa": 4.3, "kinetic_energy_and_motion": "Si 73%, Ni 27%; stretches Ni–Si and Si–Si"}, {"frequency_cm-1": 376, "symmetry": "B3u", "allowed_in": "infrared", "gruneisen_parameter": 1.54, "slope_cm-1_per_GPa": 4.6, "kinetic_energy_and_motion": "Si 70%, Ni 29%; stretches Ni–Si and Si–Si"}, {"frequency_cm-1": 409, "symmetry": "B1g", "allowed_in": "Raman", "gruneisen_parameter": 2.15, "slope_cm-1_per_GPa": 7.0, "kinetic_energy_and_motion": "Si 98%; stretches Si–Si"}, {"frequency_cm-1": 442, "symmetry": "Ag", "allowed_in": "Raman", "gruneisen_parameter": 1.58, "slope_cm-1_per_GPa": 5.5, "kinetic_energy_and_motion": "Si 93%; stretches Ni–Si and Si–Si"}, {"frequency_cm-1": 475, "symmetry": "Ag", "allowed_in": "Raman", "gruneisen_parameter": 1.13, "slope_cm-1_per_GPa": 4.3, "kinetic_energy_and_motion": "Si 100%; stretches Si–Si"}, {"frequency_cm-1": 482, "symmetry": "Ag", "allowed_in": "Raman", "gruneisen_parameter": 1.21, "slope_cm-1_per_GPa": 4.6, "kinetic_energy_and_motion": "Si 96%; stretches Si–Si"}], "bulk_modulus_GPa": 126, "percent_change_of_axes_for_1_percent_of_volume": {"a": 0.35, "b": 0.23, "c": 0.42}}, "ground_state": {"method": "r²SCAN", "program": "dft", "energy_above_hull_meV_per_atom": 0, "magnetic_order": "none"}, "notes_on_the_results": {"notes": ["In frozen waves, with the same functional and other k-points, the mode nearest to the one at 66 cm⁻¹ lies at 78, so that frequency is doubtful.", "If it's really a metal, free electrons largely hide the infrared lines.", "A separate calculation of its harmonic spectrum, by frozen waves, found no imaginary mode at its own wavevectors."]}, "run_times": {"this_property": ["r²SCAN relaxation in a fixed cell, 4 runs (10 atoms, 560 k-points): from 23 s (2 steps) to 64 s (4 steps) on 4 vCPUs, summing to 2.5 min.", "r²SCAN relaxation in a fixed cell, 2 runs (10 atoms, 560 k-points, 2 steps): 11 to 13 s each on 16 vCPUs (AMD EPYC).", "r²SCAN DFPT Γ-point phonons with their ground state, 3 runs (10 atoms, 560 k-points): 12 to 14 min each on 16 vCPUs (AMD EPYC), summing to 39 min.", "Together these used 11 vCPU-hours."]}}